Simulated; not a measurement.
{"material": "amorphous Sn₄₃In₂₈Zn₁₇Ga₁₂ oxide", "family": "amorphous oxide semiconductors", "design": {"base": "Sn", "second": "Zn", "second_percent": 17, "third": "In", "third_percent": 28, "fourth": "Ga", "fourth_percent": 12}, "nominal_atomic_percent": {"Ga": 4.56, "In": 10.65, "O": 61.98, "Sn": 16.35, "Zn": 6.46}, "method": "One cell of this glass, which learned potentials quenched from the melt and DFT then relaxed. One cell's values scatter about the glass's. Springs kept the hot anions from pairing. So fast a quench leaves more disorder than a real glass has, and the composition may really crystallise or unmix. VASP then calculated the cells in r²SCAN+rVV10 at one k-point, without spin. A cell counts as relaxed if no force is over 0.15 eV/Å. A learned potential proposes how the ions follow a strain or a field, and directions in which it slides are pinned. That can leave one cell's modulus a fifth too high. The moduli are Voigt's averages, an upper bound. Neighbours are counted within 1.32 times the cation's usual distance to its three nearest anions, and their means are over the cations. The mean bond length averages each kind of bond's median. The formation energy is from the elements' crystals and molecules, whose runs had their own cutoff and k-meshes, with no correction. The electrons' responses are plain r²SCAN's. The spectrum is of independent electrons on a finer mesh, with the empty bands raised by HSE06's shift. Tauc's line is fitted where α is 30,000 to 200,000 per cm, and no gap is given where it ends well below the cells' lowest transitions. The index is at 633 nm, from ε∞ in a finite field, with that spectrum's dispersion.", "check_against_measurements": {"summary": "Against measurements on dense films and bulk glasses of oxides and oxynitrides, this method's mean error, and its root-mean-square error in a change, were: density 1% low and 5% (45 cases); Young's modulus 18% low and 21% (29 cases); index 1% high and 3% (34 cases); dielectric constant κ 3% low and 37% (76 cases); Tauc gap 13% low and 23% (31 cases, and 1 with no value). Over amorphous materials of all sorts, they were 1% high and 2% for 50 bond lengths, and 1% high and 13% for 53 coordination numbers. No formation energy or thermal conductivity was compared.", "properties": {"density": {"bar": "met", "least_change_taken_as_resolved": "12%"}, "Young's modulus": {"bar": "missed, with an error in a change of 21% (23% among films), against a bar of 11% and 64% for predicting no change", "least_change_taken_as_resolved": "26%"}, "refractive index": {"bar": "missed, with an error in a change of 4.1% among films, against a bar of 3.5% and 19% for predicting no change", "least_change_taken_as_resolved": "7%"}, "dielectric constant κ": {"bar": "missed, with an error in a change of 37% (45% among films), against a bar of 15% and 90% for predicting no change", "least_change_taken_as_resolved": "57%"}, "mean bond length": {"bar": "missed, with an error in a change of 2.7% among films, against a bar of 2% and 22% for predicting no change", "least_change_taken_as_resolved": "4%"}, "mean coordination number": {"bar": "missed, with an error in a change of 13% (15% among films), against a bar of 10% and 69% for predicting no change", "least_change_taken_as_resolved": "17%"}}}, "atoms_in_the_cell": {"Ga": 4, "In": 10, "O": 60, "Sn": 16, "Zn": 7}, "density_g_per_cm3": 6.231, "youngs_modulus_gpa": 95.121, "mean_coordination": 5.216, "mean_bond_length_angstrom": 2.055, "formation_energy_ev_per_atom": -1.726, "bulk_modulus_gpa": 86.984, "shear_modulus_gpa": 36.093, "failures": [], "structure_from_the_learned_potential": {"cubic_cell_side_angstrom": 10.832, "positions_angstrom": {"Ga": [[4.822, 4.384, 0.152], [0.048, 7.895, 4.834], [6.074, 7.83, 6.859], [4.591, 9.91, 0.669]], "In": [[8.423, 9.691, 5.21], [2.058, 9.729, 2.556], [3.924, 10.584, 6.59], [8.365, 0.874, 2.648], [7.229, 8.513, 1.887], [0.956, 4.731, 10.338], [2.523, 1.743, 10.292], [5.274, 2.723, 8.318], [3.067, 7.575, 5.315], [10.781, 7.332, 1.461]], "O": [[3.353, 8.701, 1.321], [5.389, 4.653, 9.23], [8.287, 6.374, 7.528], [10.685, 6.494, 10.23], [1.296, 6.517, 4.821], [1.369, 3.6, 3.223], [9.54, 0.477, 4.34], [3.346, 10.677, 10.311], [4.266, 2.596, 0.353], [7.299, 10.02, 3.422], [1.159, 2.903, 0.421], [7.629, 1.246, 6.021], [8.619, 0.289, 9.55], [4.952, 3.372, 6.397], [0.764, 4.232, 8.229], [6.409, 3.787, 1.056], [0.495, 9.526, 5.619], [4.445, 8.546, 6.446], [3.204, 9.379, 4.278], [9.089, 3.774, 0.215], [5.637, 7.222, 8.528], [6.781, 2.192, 3.426], [7.295, 2.244, 8.783], [0.529, 8.426, 3.118], [0.072, 9.149, 8.987], [6.155, 9.178, 0.201], [9.557, 2.822, 3.258], [1.519, 0.873, 3.016], [4.612, 0.231, 2.112], [3.093, 5.094, 10.214], [1.68, 5.931, 1.55], [7.715, 3.759, 5.653], [8.53, 8.396, 9.61], [6.976, 9.393, 6.717], [4.46, 5.54, 1.685], [3.089, 7.586, 9.715], [0.894, 1.105, 8.749], [6.377, 6.546, 5.53], [10.096, 4.734, 5.424], [3.196, 2.56, 8.534], [7.016, 1.168, 0.997], [5.592, 8.077, 3.095], [9.733, 5.713, 2.226], [2.279, 9.788, 7.762], [2.283, 1.041, 5.971], [9.206, 8.841, 1.427], [1.963, 3.71, 5.82], [7.357, 5.313, 3.412], [9.05, 7.606, 4.884], [0.852, 9.396, 0.513], [5.416, 0.569, 7.946], [9.224, 10.28, 7.129], [4.929, 0.673, 4.985], [0.199, 7.076, 7.103], [10.69, 1.759, 6.389], [9.73, 0.916, 0.95], [7.181, 6.617, 0.814], [3.797, 5.868, 4.217], [2.925, 6.152, 7.024], [4.075, 3.107, 3.245]], "Sn": [[5.405, 2.091, 1.95], [7.435, 0.274, 7.843], [9.732, 9.877, 10.65], [1.058, 5.357, 6.511], [3.99, 6.073, 8.652], [9.75, 7.252, 8.574], [8.263, 2.047, 10.537], [8.029, 4.951, 1.482], [5.628, 6.207, 3.584], [8.272, 5.75, 5.615], [9.22, 2.455, 5.269], [2.074, 9.24, 9.684], [6.06, 2.316, 5.257], [0.345, 10.487, 7.403], [1.581, 2.488, 7.347], [2.868, 4.768, 2.789]], "Zn": [[6.789, 7.606, 9.986], [10.576, 4.587, 3.493], [5.097, 9.969, 3.763], [3.209, 6.894, 0.743], [0.336, 2.134, 2.018], [0.672, 0.381, 4.664], [2.672, 2.265, 4.404]]}}, "structure_relaxed_by_dft": {"cubic_cell_side_angstrom": 10.813, "positions_angstrom": {"Ga": [[4.817, 4.379, 0.149], [0.033, 7.861, 4.823], [6.049, 7.815, 6.855], [4.609, 9.907, 0.655]], "In": [[8.408, 9.672, 5.199], [2.062, 9.711, 2.51], [3.915, 10.583, 6.605], [8.367, 0.867, 2.636], [7.224, 8.497, 1.894], [0.93, 4.726, 10.344], [2.52, 1.739, 10.28], [5.273, 2.717, 8.315], [3.033, 7.58, 5.294], [10.755, 7.323, 1.458]], "O": [[3.364, 8.682, 1.281], [5.391, 4.652, 9.204], [8.257, 6.369, 7.526], [10.652, 6.496, 10.216], [1.279, 6.473, 4.793], [1.371, 3.586, 3.234], [9.552, 0.478, 4.339], [3.367, 10.667, 10.272], [4.28, 2.579, 0.33], [7.295, 10.01, 3.417], [1.168, 2.903, 0.436], [7.61, 1.231, 6.001], [8.621, 0.303, 9.52], [4.93, 3.374, 6.391], [0.756, 4.228, 8.235], [6.412, 3.785, 1.061], [0.499, 9.483, 5.62], [4.431, 8.55, 6.405], [3.18, 9.36, 4.236], [9.097, 3.79, 0.203], [5.591, 7.227, 8.531], [6.777, 2.175, 3.418], [7.309, 2.268, 8.751], [0.524, 8.422, 3.109], [0.079, 9.131, 8.97], [6.177, 9.173, 0.197], [9.532, 2.829, 3.251], [1.547, 0.875, 2.996], [4.612, 0.234, 2.113], [3.081, 5.056, 10.196], [1.671, 5.916, 1.546], [7.688, 3.741, 5.653], [8.511, 8.407, 9.582], [6.96, 9.375, 6.707], [4.456, 5.538, 1.683], [3.016, 7.535, 9.673], [0.887, 1.09, 8.773], [6.342, 6.513, 5.534], [10.067, 4.714, 5.438], [3.194, 2.534, 8.507], [7.02, 1.175, 0.972], [5.592, 8.061, 3.105], [9.721, 5.707, 2.239], [2.281, 9.77, 7.746], [2.233, 1.02, 5.965], [9.196, 8.84, 1.42], [1.954, 3.692, 5.816], [7.344, 5.296, 3.422], [9.008, 7.577, 4.87], [0.868, 9.427, 0.511], [5.423, 0.568, 7.947], [9.214, 10.235, 7.119], [4.889, 0.69, 4.982], [0.18, 7.063, 7.069], [10.614, 1.781, 6.471], [9.729, 0.925, 0.942], [7.189, 6.607, 0.816], [3.775, 5.867, 4.213], [2.908, 6.145, 6.999], [4.085, 3.106, 3.232]], "Sn": [[5.411, 2.088, 1.937], [7.439, 0.271, 7.825], [9.727, 9.872, 10.623], [1.05, 5.337, 6.505], [3.965, 6.048, 8.631], [9.73, 7.259, 8.554], [8.277, 2.061, 10.503], [8.026, 4.94, 1.496], [5.612, 6.189, 3.587], [8.239, 5.725, 5.617], [9.208, 2.447, 5.261], [2.083, 9.234, 9.665], [6.043, 2.323, 5.244], [0.348, 10.478, 7.389], [1.56, 2.481, 7.348], [2.861, 4.758, 2.789]], "Zn": [[6.783, 7.591, 9.96], [10.574, 4.591, 3.51], [5.084, 9.947, 3.772], [3.202, 6.874, 0.733], [0.342, 2.14, 2.029], [0.699, 0.319, 4.622], [2.676, 2.237, 4.392]]}}, "run_times": ["melt and quench on the learned potential PET-MAD-S 1.6 (with VASP's single points, to correct its pressure), 6 runs (97 to 100 atoms): 1,919 to 3,723 s each on 16 vCPUs (AMD EPYC, Intel Xeon).", "r²SCAN+rVV10 relaxation in VASP, 6 runs (97 to 100 atoms): 1,138 to 3,971 s each on 16 vCPUs (AMD EPYC, Intel Xeon).", "r²SCAN response to a field in VASP, 4 runs (97 to 100 atoms): 2,269 to 7,866 s each on 16 vCPUs (AMD EPYC).", "r²SCAN+rVV10 force constants in VASP, 4 runs (97 to 100 atoms): 1,717 to 2,084 s each on 16 vCPUs (AMD EPYC).", "r²SCAN+rVV10 elastic constants in VASP, 6 runs (97 to 100 atoms): 2,744 to 4,071 s each on 16 vCPUs (AMD EPYC, Intel Xeon).", "HSE06 levels in VASP, 4 runs (97 to 100 atoms): 252 to 344 s each on 16 vCPUs (AMD EPYC, Intel Xeon).", "r²SCAN optical spectrum in VASP, 4 runs (97 to 100 atoms): 1,407 to 1,742 s each on 16 vCPUs (AMD EPYC, Intel Xeon)."]}